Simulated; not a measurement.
{"formula": "SbAsSe3", "space_group": "Pnma", "property": "point defect", "of": {"defect": "Se on Sb's site"}, "method": {"name": "DD-RSH-CAM supercell at one k-point, with the atoms held where r²SCAN+rVV10 left them after a search in PBEsol, and corrected for its size", "program": "VASP 6.6.1, with our DFT code for the band gap and the permittivities, and pydefect 0.10.1 for the correction"}, "notes": ["Charges from +1 to −1 were calculated, in a supercell of 60 atoms whose images lie 9.6 Å apart. There, at one mean-value k-point, away from Γ, VASP relaxed eleven defect structures with PBEsol, and then, with r²SCAN+rVV10, the best at each charge that the defect held. A relaxation stops, often at its first step in the second functional, once it is predicted to gain under 4 meV more in the first or 8 meV in the second, and that gain is counted. One that runs out of steps may have up to 50 meV left. The size correction (after Kumagai and Oba) uses a static permittivity of 23 to 132 by axis.", "Only the nearest neighbours are listed, so longer bonds may be left out.", "The remaining notes are on the crystal's structure and ground state.", "Without spin–orbit coupling, a narrow gap in r²SCAN+rVV10 of a compound of Sb, Te, Hg or Tl can be too wide as well as too narrow."], "values": {"host_band_gap_eV": 0.84, "stable_charges": [1, -1], "further_charges_may_be_stable": true, "transition_levels": [{"charges": "+1/-1", "above_valence_band_eV": 0.4, "below_conduction_band_eV": 0.44}]}, "structure": {"cell": {"a": 9.62, "b": 3.872, "c": 13.866}, "sites": [["Sb", "4c", 0.0293, 0.25, 0.1361], ["As", "4c", 0.1468, 0.25, 0.555], ["Se", "4c", 0.1656, 0.25, 0.9725], ["Se", "4c", 0.2991, 0.25, 0.7099], ["Se", "4c", 0.5023, 0.25, 0.1199]], "relaxed_in": "r²SCAN+rVV10", "starting_structure": "a calculated one from the Alexandria database"}, "ground_state": {"method": "r²SCAN+rVV10", "program": "our DFT code", "energy_above_hull_meV_per_atom": 14, "magnetic_order": "none"}, "notes_on_the_results": {"notes": ["VASP then ran DD-RSH-CAM on three of the defect's structures and on the perfect cell, with the atoms held. Those are the states that were stable in r²SCAN or might become so, and the hybrid hasn't tested any other charge. The valence-band top is the perfect cell's highest level, moved by r²SCAN's step from its k-point to the true top, and the gap of 0.8 eV is DD-RSH-CAM's by our DFT code. These values leave out spin–orbit coupling, which narrows the ground state's gap by 0.03 eV. DD-RSH-CAM's share of exact exchange falls from 100% at short range to 6% at long range, which is the inverse of the crystal's electronic permittivity, and is half way between at 0.4 Å.", "As the Fermi level rises through the gap, the defect's charge goes from +1 to −1. (+1/−1) lies 0.40 eV above the valence-band top and 0.44 eV below the conduction-band bottom. It takes more than one electron at once, but there the charge 0 lies 0.01 eV higher, so near that a negative U isn't shown.", "Counting from the valence-band top, the study from r²SCAN+rVV10's energies, in HSE06's gap of 0.9 eV, has (+1/−1) at 0.42 eV. That puts (+1/−1) 0.52 eV below HSE06's conduction-band bottom.", "At a charge of +1, it has 5 Se at 2.42 to 3.12 Å, where Sb had 5 Se at 2.62 to 3.09 Å, and lies 0.5 Å off the site. At a charge of −1, it has 3 Se at 2.36 to 3.23 Å, where Sb had 5 Se at 2.62 to 3.09 Å (of which 2 Se are now 3.34 to 3.40 Å away), and lies 0.4 Å off the site."], "on_the_method": {"known_error": "This sort of defect wasn't checked systematically, but donors' levels deeper than 0.1 eV were 0.4 eV from measured ones on average, and anion vacancies' 0.2 eV."}}, "run_times": {"this_property": ["Our DFT code, r²SCAN DFPT permittivity and Born charges with their ground state (20 atoms, 72 k-points, further k-points of its own for the field's response): 28 min on 4 vCPUs (Intel Xeon Platinum 8259CL).", "Our DFT code, RPA@r²SCAN dielectric matrix at one q-point with its ground state (20 atoms, 2 k-points, 2,154 empty bands, 100 eV screening cutoff): 3.6 min on 16 vCPUs (Intel Xeon).", "Our DFT code, DD-RSH-CAM single point (20 atoms, 32 k-points): 5.6 min on 32 vCPUs (Intel Xeon).", "Our DFT code, DD-RSH-CAM's screened stand-in single point with band energies (20 atoms, 32 k-points, bands at 9 k-points): 4.2 min on 32 vCPUs (AMD EPYC).", "Our DFT code, r²SCAN single point, 2 runs (20 atoms): 14 s (20 k-points) and 42 s (72 k-points) on 4 vCPUs.", "Our DFT code, r²SCAN single point with band energies (20 atoms, 48 k-points, bands at 75 k-points): 3 s on one H100 GPU.", "Our DFT code, r²SCAN single point with band energies, 4 runs (20 atoms, 48 k-points): from 17 s (bands at 17 k-points) to 67 s (bands at 24 k-points) on 4 vCPUs, summing to 2.1 min.", "Our DFT code, HSE06 single point with band energies (20 atoms, 32 k-points, bands at 9 k-points): 10 min on 32 vCPUs (Intel Xeon).", "Our DFT code, r²SCAN single point with band energies (20 atoms, 48 k-points, bands at 4 k-points): 35 s on 4 vCPUs (Intel Xeon 6975P-C).", "Our DFT code, r²SCAN DFPT Γ-point phonons, permittivity and Born charges with their ground state (20 atoms, 72 k-points, further k-points of its own for the field's response): 14 s on one H100 GPU.", "pydefect, finite-size charge corrections, 12 runs: 2 to 4 s each on 4 vCPUs (AMD EPYC), summing to 33 s.", "Its runs, timed or not, include those on the perfect crystal, and the semilocal search for the defect's structures."]}}